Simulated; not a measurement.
{"material": "Ti₂AlC on BeTe(110)", "family": "semiconductors under one contact", "design": {"semiconductor": "BeTe", "face": "(110)", "contact": "Ti2AlC"}, "name": "Ti₂AlC on BeTe(110)", "semiconductor": "BeTe", "semiconductor_face": "(110)", "contact": "Ti2AlC", "contact_structure": "MAX phase", "contact_space_group": "P6_3/mmc", "spin": "none, so any magnetic order is left out", "terminating_element": null, "segregated_element": null, "method": "Periodic cells of alternating semiconductor and contact, each with two interfaces and its own orientation of the contact, which takes the strain. The learned potential PET-MAD chose each cell's endings and arrangement. Our DFT code then relaxed all but the semiconductor's middle in r²SCAN (PAW, 480 eV). A barrier joins r²SCAN's Fermi level to the bulk's HSE06 band edges through the electrostatic potential in that middle, with spin–orbit coupling in the valence edge. It and the interface energy are means of the cell's two interfaces. The interface energy is against the bulk semiconductor and the strained contact, whose strain energy is the learned potential's, at the chemical potentials given, which are in the middle of any range that is left free, and against the pure element for any added atoms. That with no reservoir has each cell at the potentials that favour it least, of those that the two crystals allow. A relaxation has settled once its forces are under 0.12 eV/Å and the next step promises under 0.03 eV, or once they are under 0.35 eV/Å and two steps have gained under 0.03 eV.", "check_against_measurements": {"summary": "The calculated electron barriers were compared with 84 published values, for cleanly laid metals and a few silicides on 16 semiconductors, and their difference between two semiconductors under one contact was 0.42 eV off (root mean square), or 0.38 eV without two partly finished cases. Diamond, SiC, GaN and ZnO were then set aside, as their barriers had been 0.6 to 1.2 eV off in separate checks of changing the contact, and on the other eleven it was 0.30 eV off, against 0.58 eV for predicting none, with barriers that were 0.16 eV too low on average, and nearly 0.4 eV on ZnS, ZnTe and CdTe. The difference between two contacts on one III–V crystal was worse than predicting none, and so was that between two nitrides or other such compounds on Si or Ge. On Ge, counting a later comparison, six of the seven contacts that were calculated under 0.35 eV measure 0.49 to 0.60. The ordered alloys, InAs, GaSb, AlSb, AlP, BP, BAs, BeTe, CdSe, the polar faces of CdS, compound contacts on any of these but Si and Ge, hole barriers, interface energies and the effect of changing the face are unchecked.", "properties": {"electron barrier": {"bar": "missed, with an error in a change of 0.42 eV, against a bar of 0.40 and 1.50 for predicting no change, once two partly finished cases are counted", "least_change_taken_as_resolved": "0.45 eV"}}, "failed": {"a barrier's change between two contacts on one III–V crystal": "an error in a change of 0.22 eV, against a bar of 0.40 and 0.17 for predicting no change", "a barrier's change between two nitrides or other such compounds on Si or Ge": "an error in a change of 0.36 eV, against a bar of 0.40 and 0.26 for predicting no change"}}, "notes": ["every interface is clean and at 0 K; the search lets the outer 3 to 4 Å of each crystal mix, which for a reactive metal can take up most or all of the contact, as that may be only 11 Å thick", "the search is short and can miss the lowest arrangement, and the barriers have no image lowering or band bending", "the k-mesh is shifted to leave out the zone's centre, so states at a band's very edge aren't sampled; a negative barrier means that the Fermi level lies in the band, and its size is rough", "VASP supplied the band edges' small steps from the k-mesh to the true extrema, and the spin–orbit shift"], "caution": "Some of these results are doubtful; see the notes after them.", "electron_barrier_eV": 1.54, "hole_barrier_eV": 0.87, "hse06_band_gap_eV": 2.41, "interface_energy_J_per_m2": 0.09, "interface_energy_with_no_reservoir_J_per_m2": 1.39, "values_are": "means over the cells", "cells_without_a_result": 0, "barrier_standard_error_eV": 0.17, "barrier_standard_error_is": "from the difference between a cell's two interfaces", "chemical_potentials_against_the_elements_eV": {"Be": -0.47, "Te": -0.47, "Ti": -0.55, "Al": -1.1, "C": -1.1}, "cells": [{"contact_face": "(0001)", "contact_strains_percent": [4.2, -2.2], "area_angstrom2": 90.6, "formula": "C44Al33Be57Te62Ti88", "electron_barrier_eV": 1.49, "hole_barrier_eV": 0.92, "interface_energy_J_per_m2": 0.14, "rough_electron_barriers_at_the_semiconductors_upper_and_lower_faces_from_the_field_in_its_middle_eV": [1.3, 1.67], "k_mesh": [4, 2, 1], "largest_force_eV_per_angstrom": 0.028, "relaxation_settled": true, "thickest_mixed_layer_angstrom": 0.0, "contact_atoms": 165, "contact_atoms_over_3.6_angstrom_from_the_semiconductors": 130, "structure_from_the_learned_potential": {"lattice_angstrom": [[8.005, 0.0, 0.0], [0.0, 11.32, 0.0], [1.26, 4.446, 55.739]], "species": ["Ti", "Ti", "Ti", "Ti", "Ti", "Ti", "Ti", "Ti", "Ti", "Ti", "Ti", "C", "C", "C", "C", "C", "C", "C", "C", "C", "C", "C", "Ti", "Ti", "Ti", "Ti", "Ti", "Ti", "Ti", "Ti", "Ti", "Ti", "Ti", "Te", "Te", "Be", "Te", "Te", "Be", "Te", "Te", "Te", "Be", "Be", "Be", "Te", "Be", "Te", "Te", "Te", "Be", "Be", "Te", "Te", "Be", "Be", "Be", "Be", "Be", "Be", "Te", "Te", "Te", "Te", "Te", "Te", "Te", "Te", "Be", "Be", "Be", "Be", "Te", "Te", "Te", "Te", "Be", "Be", "Be", "Be", "Te", "Te", "Te", "Te", "Be", "Be", "Be", "Be", "Te", "Te", "Te", "Te", "Be", "Be", "Be", "Be", "Te", "Te", "Te", "Te", "Be", "Be", "Be", "Be", "Te", "Te", "Te", "Te", "Be", "Be", "Be", "Be", "Te", "Te", "Te", "Te", "Be", "Be", "Be", "Be", "Te", "Te", "Te", "Te", "Be", "Be", "Be", "Be", "Be", "Be", "Te", "Te", "Be", "Be", "Te", "Te", "Be", "Te", "Be", "Te", "Be", "Te", "Be", "Te", "Te", "Te", "Be", "Te", "Be", "Be", "Te", "Te", "Ti", "Ti", "Ti", "Ti", "Ti", "Ti", "Ti", "Ti", "Ti", "Ti", "Ti", "C", "C", "C", "C", "C", "C", "C", "C", "C", "C", "C", "Ti", "Ti", "Ti", "Ti", "Ti", "Ti", "Ti", "Ti", "Ti", "Ti", "Ti", "Al", "Al", "Al", "Al", "Al", "Al", "Al", "Al", "Al", "Al", "Al", "Ti", "Ti", "Ti", "Ti", "Ti", "Ti", "Ti", "Ti", "Ti", "Ti", "Ti", "C", "C", "C", "C", "C", "C", "C", "C", "C", "C", "C", "Ti", "Ti", "Ti", "Ti", "Ti", "Ti", "Ti", "Ti", "Ti", "Ti", "Ti", "Al", "Al", "Al", "Al", "Al", "Al", "Al", "Al", "Al", "Al", "Al", "Ti", "Ti", "Ti", "Ti", "Ti", "Ti", "Ti", "Ti", "Ti", "Ti", "Ti", "C", "C", "C", "C", "C", "C", "C", "C", "C", "C", "C", "Ti", "Ti", "Ti", "Ti", "Ti", "Ti", "Ti", "Ti", "Ti", "Ti", "Ti", "Al", "Al", "Al", "Al", "Al", "Al", "Al", "Al", "Al", "Al", "Al"], "cartesian_positions_angstrom": [[0.665, 0.289, -18.871], [3.598, 1.341, -18.837], [5.745, 10.57, -18.82], [7.954, 8.491, -18.805], [2.862, 9.498, -18.805], [6.483, 2.355, -18.785], [5.034, 7.49, -18.776], [4.306, 4.411, -18.766], [1.383, 3.405, -18.768], [2.114, 6.444, -18.743], [7.218, 5.408, -18.73], [2.384, 11.243, -17.786], [7.474, 10.237, -17.762], [3.099, 3.048, -17.668], [6.738, 7.159, -17.656], [5.278, 0.986, -17.659], [0.188, 1.98, -17.648], [3.832, 6.134, -17.622], [1.651, 8.157, -17.61], [6.012, 4.033, -17.581], [4.562, 9.205, -17.599], [0.898, 5.093, -17.535], [1.927, 1.61, -16.621], [6.988, 0.568, -16.586], [4.045, 10.95, -16.592], [1.135, 9.922, -16.597], [5.522, 5.762, -16.527], [6.322, 8.916, -16.533], [4.785, 2.713, -16.494], [0.407, 6.841, -16.468], [3.375, 7.82, -16.468], [2.644, 4.767, -16.449], [7.732, 3.612, -16.445], [1.802, 3.147, -14.459], [2.348, 11.094, -14.463], [7.835, 10.655, -14.361], [5.98, 7.295, -14.274], [6.265, 1.824, -14.264], [4.085, 5.532, -14.248], [2.017, 6.951, -14.168], [7.948, 9.785, -12.06], [4.117, 4.377, -12.026], [6.12, 2.972, -11.92], [2.035, 8.466, -11.895], [1.957, 3.217, -11.912], [4.053, 9.771, -11.965], [5.976, 8.408, -11.86], [7.948, 4.501, -11.918], [2.011, 1.437, -10.176], [6.005, 1.399, -10.074], [0.006, 11.335, -10.083], [4.001, 11.283, -10.066], [1.998, 7.046, -9.952], [6.018, 7.062, -9.893], [4.032, 5.683, -9.953], [7.989, 5.656, -9.853], [2.004, 2.785, -8.053], [6.011, 2.803, -8.02], [2.014, 8.518, -7.99], [5.996, 8.551, -7.967], [0.014, 9.94, -8.036], [4.006, 4.211, -8.008], [3.996, 9.949, -8.0], [0.009, 4.193, -7.947], [6.004, 7.075, -6.004], [6.004, 1.415, -6.004], [2.001, 7.075, -6.004], [2.001, 1.415, -6.004], [0.0, 0.0, -6.004], [0.0, 5.66, -6.004], [4.002, 0.0, -6.004], [4.002, 5.66, -6.004], [0.0, 9.905, -4.002], [0.0, 4.245, -4.002], [4.002, 9.905, -4.002], [4.002, 4.245, -4.002], [2.001, 2.83, -4.002], [2.001, 8.49, -4.002], [6.004, 2.83, -4.002], [6.004, 8.49, -4.002], [2.001, 1.415, -2.001], [2.001, 7.075, -2.001], [6.004, 1.415, -2.001], [6.004, 7.075, -2.001], [4.002, 5.66, -2.001], [4.002, 0.0, -2.001], [0.0, 5.66, -2.001], [0.0, 0.0, -2.001], [4.002, 4.245, 0.0], [4.002, 9.905, 0.0], [0.0, 4.245, 0.0], [0.0, 9.905, 0.0], [6.004, 8.49, 0.0], [6.004, 2.83, 0.0], [2.001, 8.49, 0.0], [2.001, 2.83, 0.0], [6.004, 7.075, 2.001], [6.004, 1.415, 2.001], [2.001, 7.075, 2.001], [2.001, 1.415, 2.001], [0.0, 0.0, 2.001], [0.0, 5.66, 2.001], [4.002, 0.0, 2.001], [4.002, 5.66, 2.001], [0.0, 9.905, 4.002], [0.0, 4.245, 4.002], [4.002, 9.905, 4.002], [4.002, 4.245, 4.002], [2.001, 2.83, 4.002], [2.001, 8.49, 4.002], [6.004, 2.83, 4.002], [6.004, 8.49, 4.002], [2.001, 1.415, 6.004], [2.001, 7.075, 6.004], [6.004, 1.415, 6.004], [6.004, 7.075, 6.004], [4.002, 5.66, 6.004], [4.002, 0.0, 6.004], [0.0, 5.66, 6.004], [0.0, 0.0, 6.004], [4.005, 9.854, 7.981], [7.991, 4.274, 7.99], [8.002, 9.86, 7.999], [4.016, 4.275, 8.034], [1.995, 2.886, 7.958], [6.008, 2.842, 7.988], [2.002, 8.46, 8.014], [6.001, 8.443, 8.048], [3.981, 11.34, 9.883], [0.031, 11.31, 9.94], [2.004, 1.386, 9.881], [6.006, 1.359, 9.954], [7.987, 5.622, 10.035], [4.003, 5.666, 10.072], [1.993, 7.046, 10.062], [6.002, 7.098, 10.173], [1.954, 2.763, 11.809], [0.031, 4.103, 11.906], [6.015, 2.787, 11.892], [3.916, 10.072, 11.954], [6.003, 8.803, 11.973], [0.122, 9.998, 12.01], [2.061, 8.513, 11.978], [3.942, 4.104, 12.019], [5.957, 1.312, 14.057], [1.867, 1.632, 14.157], [0.028, 11.158, 14.226], [2.364, 7.315, 14.232], [3.785, 11.104, 14.245], [3.894, 4.897, 14.326], [6.398, 5.365, 14.434], [5.945, 8.732, 14.462], [3.905, 9.205, 16.4], [7.542, 1.943, 16.44], [1.723, 11.239, 16.44], [2.481, 3.095, 16.499], [0.964, 8.193, 16.505], [4.597, 0.962, 16.508], [6.845, 10.233, 16.513], [0.198, 5.124, 16.541], [5.306, 4.06, 16.545], [3.166, 6.075, 16.561], [6.096, 7.133, 16.604], [0.724, 3.368, 17.545], [2.192, 9.534, 17.564], [5.096, 10.575, 17.586], [2.91, 1.321, 17.597], [5.838, 2.321, 17.606], [4.365, 7.485, 17.62], [1.45, 6.472, 17.629], [0.024, 0.296, 17.616], [7.286, 8.534, 17.673], [3.645, 4.406, 17.717], [6.552, 5.412, 17.739], [3.383, 10.904, 18.735], [1.211, 1.658, 18.737], [2.664, 7.849, 18.762], [7.043, 3.672, 18.766], [6.312, 0.62, 18.755], [0.502, 9.908, 18.761], [1.913, 4.738, 18.779], [4.123, 2.665, 18.778], [5.559, 8.881, 18.777], [7.774, 6.817, 18.814], [4.841, 5.773, 18.834], [0.966, 8.194, 21.045], [6.044, 7.168, 21.057], [3.106, 6.121, 21.051], [1.687, 11.263, 21.03], [6.776, 10.233, 21.037], [3.851, 9.21, 21.034], [2.391, 3.002, 21.037], [7.508, 1.98, 21.034], [4.584, 0.942, 21.032], [0.216, 5.056, 21.052], [5.323, 4.017, 21.051], [2.661, 7.824, 23.313], [7.757, 6.793, 23.306], [4.844, 5.762, 23.301], [3.387, 10.909, 23.313], [0.478, 9.882, 23.311], [5.57, 8.854, 23.311], [4.114, 2.67, 23.309], [1.205, 1.644, 23.313], [6.298, 0.616, 23.31], [1.932, 4.73, 23.311], [7.028, 3.699, 23.312], [2.183, 9.538, 24.452], [7.277, 8.509, 24.448], [4.367, 7.478, 24.448], [2.91, 1.303, 24.452], [-0.001, 0.275, 24.451], [5.093, 10.567, 24.451], [3.639, 4.39, 24.446], [0.728, 3.361, 24.452], [5.821, 2.331, 24.45], [1.456, 6.449, 24.449], [6.55, 5.42, 24.445], [0.977, 8.164, 25.59], [6.072, 7.134, 25.586], [3.162, 6.105, 25.587], [1.705, 11.252, 25.592], [6.799, 10.223, 25.59], [3.889, 9.193, 25.591], [2.434, 3.019, 25.59], [7.526, 1.99, 25.591], [4.616, 0.961, 25.591], [0.25, 5.078, 25.589], [5.344, 4.049, 25.587], [2.693, 7.826, 27.861], [7.785, 6.798, 27.861], [4.875, 5.771, 27.861], [3.421, 10.917, 27.861], [0.509, 9.886, 27.86], [5.603, 8.856, 27.86], [4.148, 2.688, 27.862], [1.238, 1.658, 27.862], [6.332, 0.627, 27.861], [1.966, 4.743, 27.862], [7.058, 3.716, 27.862], [0.977, 8.166, 30.129], [6.07, 7.138, 30.131], [3.161, 6.108, 30.135], [1.704, 11.254, 30.128], [6.798, 10.225, 30.128], [3.887, 9.196, 30.129], [2.433, 3.023, 30.134], [7.527, 1.992, 30.13], [4.615, 0.963, 30.129], [0.251, 5.079, 30.134], [5.343, 4.051, 30.133], [2.182, 9.539, 31.265], [7.276, 8.511, 31.266], [4.366, 7.482, 31.27], [2.91, 1.303, 31.266], [-0.001, 0.275, 31.266], [5.092, 10.567, 31.266], [3.639, 4.393, 31.274], [0.73, 3.363, 31.273], [5.822, 2.332, 31.266], [1.456, 6.452, 31.271], [6.55, 5.423, 31.269], [2.659, 7.829, 32.408], [7.755, 6.799, 32.408], [4.847, 5.768, 32.415], [3.386, 10.907, 32.408], [0.476, 9.881, 32.407], [5.57, 8.856, 32.409], [4.117, 2.67, 32.408], [1.204, 1.641, 32.41], [6.297, 0.614, 32.408], [1.934, 4.736, 32.421], [7.026, 3.703, 32.409], [0.945, 8.18, 34.693], [6.053, 7.169, 34.68], [3.132, 6.155, 34.666], [1.671, 11.215, 34.694], [6.776, 10.214, 34.693], [3.852, 9.2, 34.697], [2.406, 2.974, 34.662], [7.483, 1.962, 34.676], [4.58, 0.926, 34.686], [0.19, 5.093, 34.664], [5.305, 4.027, 34.663]]}, "structure_relaxed_in_r2scan": {"lattice_angstrom": [[8.005, 0.0, 0.0], [0.0, 11.32, 0.0], [1.272, 4.42, 55.736]], "species": ["Ti", "Ti", "Ti", "Ti", "Ti", "Ti", "Ti", "Ti", "Ti", "Ti", "Ti", "C", "C", "C", "C", "C", "C", "C", "C", "C", "C", "C", "Ti", "Ti", "Ti", "Ti", "Ti", "Ti", "Ti", "Ti", "Ti", "Ti", "Ti", "Te", "Te", "Be", "Te", "Te", "Be", "Te", "Te", "Te", "Be", "Be", "Be", "Te", "Be", "Te", "Te", "Te", "Be", "Be", "Te", "Te", "Be", "Be", "Be", "Be", "Be", "Be", "Te", "Te", "Te", "Te", "Te", "Te", "Te", "Te", "Be", "Be", "Be", "Be", "Te", "Te", "Te", "Te", "Be", "Be", "Be", "Be", "Te", "Te", "Te", "Te", "Be", "Be", "Be", "Be", "Te", "Te", "Te", "Te", "Be", "Be", "Be", "Be", "Te", "Te", "Te", "Te", "Be", "Be", "Be", "Be", "Te", "Te", "Te", "Te", "Be", "Be", "Be", "Be", "Te", "Te", "Te", "Te", "Be", "Be", "Be", "Be", "Te", "Te", "Te", "Te", "Be", "Be", "Be", "Be", "Be", "Be", "Te", "Te", "Be", "Be", "Te", "Te", "Be", "Te", "Be", "Te", "Be", "Te", "Be", "Te", "Te", "Te", "Be", "Te", "Be", "Be", "Te", "Te", "Ti", "Ti", "Ti", "Ti", "Ti", "Ti", "Ti", "Ti", "Ti", "Ti", "Ti", "C", "C", "C", "C", "C", "C", "C", "C", "C", "C", "C", "Ti", "Ti", "Ti", "Ti", "Ti", "Ti", "Ti", "Ti", "Ti", "Ti", "Ti", "Al", "Al", "Al", "Al", "Al", "Al", "Al", "Al", "Al", "Al", "Al", "Ti", "Ti", "Ti", "Ti", "Ti", "Ti", "Ti", "Ti", "Ti", "Ti", "Ti", "C", "C", "C", "C", "C", "C", "C", "C", "C", "C", "C", "Ti", "Ti", "Ti", "Ti", "Ti", "Ti", "Ti", "Ti", "Ti", "Ti", "Ti", "Al", "Al", "Al", "Al", "Al", "Al", "Al", "Al", "Al", "Al", "Al", "Ti", "Ti", "Ti", "Ti", "Ti", "Ti", "Ti", "Ti", "Ti", "Ti", "Ti", "C", "C", "C", "C", "C", "C", "C", "C", "C", "C", "C", "Ti", "Ti", "Ti", "Ti", "Ti", "Ti", "Ti", "Ti", "Ti", "Ti", "Ti", "Al", "Al", "Al", "Al", "Al", "Al", "Al", "Al", "Al", "Al", "Al"], "cartesian_positions_angstrom": [[0.666, 0.339, -18.87], [3.605, 1.38, -18.83], [5.747, 10.621, -18.828], [7.953, 8.523, -18.819], [2.862, 9.542, -18.815], [6.485, 2.387, -18.767], [5.034, 7.529, -18.771], [4.296, 4.446, -18.769], [1.375, 3.444, -18.754], [2.114, 6.478, -18.738], [7.222, 5.453, -18.723], [2.392, 11.279, -17.781], [7.47, 10.274, -17.779], [3.089, 3.082, -17.66], [6.729, 7.197, -17.643], [5.287, 1.029, -17.637], [0.182, 2.023, -17.618], [3.83, 6.175, -17.604], [1.656, 8.196, -17.613], [6.004, 4.068, -17.577], [4.568, 9.248, -17.603], [0.897, 5.137, -17.511], [1.921, 1.631, -16.615], [6.984, 0.583, -16.562], [4.056, 10.974, -16.591], [1.121, 9.957, -16.635], [5.505, 5.775, -16.523], [6.331, 8.952, -16.542], [4.777, 2.765, -16.489], [0.402, 6.899, -16.465], [3.377, 7.881, -16.468], [2.637, 4.798, -16.448], [7.718, 3.675, -16.424], [1.81, 3.14, -14.46], [2.31, 11.065, -14.488], [7.828, 10.334, -14.44], [5.953, 7.3, -14.303], [6.25, 1.943, -14.302], [4.087, 5.402, -14.268], [2.065, 6.939, -14.207], [7.957, 9.74, -12.062], [4.105, 4.37, -11.998], [6.109, 2.97, -11.94], [2.051, 8.444, -11.891], [1.952, 3.204, -11.922], [4.056, 9.771, -11.94], [5.972, 8.387, -11.869], [7.945, 4.5, -11.905], [2.013, 1.428, -10.17], [6.006, 1.391, -10.082], [0.008, 11.326, -10.1], [4.004, 11.275, -10.053], [1.999, 7.039, -9.937], [6.014, 7.053, -9.887], [4.028, 5.682, -9.943], [7.988, 5.657, -9.853], [2.001, 2.781, -8.056], [6.011, 2.792, -8.031], [2.013, 8.516, -7.992], [5.998, 8.543, -7.976], [0.013, 9.94, -8.041], [4.002, 4.204, -8.004], [3.996, 9.942, -7.99], [0.006, 4.195, -7.947], [6.004, 7.075, -6.004], [6.004, 1.415, -6.004], [2.001, 7.075, -6.004], [2.001, 1.415, -6.004], [0.0, 0.0, -6.004], [0.0, 5.66, -6.004], [4.002, 0.0, -6.004], [4.002, 5.66, -6.004], [0.0, 9.905, -4.002], [0.0, 4.245, -4.002], [4.002, 9.905, -4.002], [4.002, 4.245, -4.002], [2.001, 2.83, -4.002], [2.001, 8.49, -4.002], [6.004, 2.83, -4.002], [6.004, 8.49, -4.002], [2.001, 1.415, -2.001], [2.001, 7.075, -2.001], [6.004, 1.415, -2.001], [6.004, 7.075, -2.001], [4.002, 5.66, -2.001], [4.002, 0.0, -2.001], [0.0, 5.66, -2.001], [0.0, 0.0, -2.001], [4.002, 4.245, 0.0], [4.002, 9.905, 0.0], [0.0, 4.245, 0.0], [0.0, 9.905, 0.0], [6.004, 8.49, 0.0], [6.004, 2.83, 0.0], [2.001, 8.49, 0.0], [2.001, 2.83, 0.0], [6.004, 7.075, 2.001], [6.004, 1.415, 2.001], [2.001, 7.075, 2.001], [2.001, 1.415, 2.001], [0.0, 0.0, 2.001], [0.0, 5.66, 2.001], [4.002, 0.0, 2.001], [4.002, 5.66, 2.001], [0.0, 9.905, 4.002], [0.0, 4.245, 4.002], [4.002, 9.905, 4.002], [4.002, 4.245, 4.002], [2.001, 2.83, 4.002], [2.001, 8.49, 4.002], [6.004, 2.83, 4.002], [6.004, 8.49, 4.002], [2.001, 1.415, 6.004], [2.001, 7.075, 6.004], [6.004, 1.415, 6.004], [6.004, 7.075, 6.004], [4.002, 5.66, 6.004], [4.002, 0.0, 6.004], [0.0, 5.66, 6.004], [0.0, 0.0, 6.004], [4.006, 9.859, 7.984], [7.996, 4.271, 7.98], [8.003, 9.856, 7.996], [4.016, 4.268, 8.036], [1.998, 2.874, 7.97], [6.012, 2.842, 7.989], [2.006, 8.45, 8.026], [6.001, 8.44, 8.05], [3.985, 11.354, 9.887], [0.032, 11.305, 9.941], [1.998, 1.385, 9.892], [6.014, 1.363, 9.944], [7.999, 5.615, 10.024], [4.006, 5.646, 10.09], [2.006, 7.039, 10.067], [6.008, 7.081, 10.156], [1.944, 2.746, 11.85], [0.038, 4.124, 11.896], [6.041, 2.78, 11.889], [3.933, 10.064, 11.927], [6.01, 8.783, 11.955], [0.122, 9.986, 11.994], [2.065, 8.507, 12.006], [3.95, 4.068, 12.029], [6.03, 1.269, 14.084], [1.775, 1.693, 14.232], [0.078, 11.064, 14.246], [2.328, 7.391, 14.269], [4.103, 10.836, 14.304], [3.885, 4.611, 14.412], [6.343, 5.37, 14.459], [5.867, 8.725, 14.453], [3.888, 9.207, 16.427], [7.544, 1.986, 16.443], [1.72, 11.243, 16.43], [2.493, 3.116, 16.507], [0.957, 8.221, 16.502], [4.577, 0.976, 16.479], [6.838, 10.258, 16.481], [0.221, 5.128, 16.532], [5.296, 4.084, 16.582], [3.164, 6.067, 16.543], [6.085, 7.136, 16.602], [0.729, 3.388, 17.56], [2.177, 9.545, 17.567], [5.093, 10.601, 17.572], [2.903, 1.333, 17.59], [5.837, 2.337, 17.594], [4.361, 7.491, 17.616], [1.453, 6.492, 17.61], [0.02, 0.318, 17.587], [7.277, 8.555, 17.654], [3.644, 4.424, 17.74], [6.562, 5.424, 17.73], [3.381, 10.922, 18.735], [1.214, 1.667, 18.729], [2.659, 7.855, 18.757], [7.041, 3.689, 18.772], [6.309, 0.636, 18.744], [0.489, 9.932, 18.758], [1.915, 4.762, 18.791], [4.124, 2.669, 18.779], [5.558, 8.906, 18.761], [7.777, 6.836, 18.804], [4.848, 5.798, 18.841], [0.927, 8.194, 21.035], [6.009, 7.186, 21.047], [3.068, 6.135, 21.043], [1.652, 11.273, 21.023], [6.731, 10.237, 21.027], [3.812, 9.213, 21.026], [2.348, 3.008, 21.031], [7.464, 1.977, 21.028], [4.549, 0.944, 21.026], [0.157, 5.073, 21.043], [5.28, 4.021, 21.045], [2.663, 7.836, 23.307], [7.759, 6.806, 23.302], [4.848, 5.776, 23.296], [3.39, 10.92, 23.307], [0.48, 9.894, 23.305], [5.572, 8.866, 23.306], [4.117, 2.684, 23.305], [1.207, 1.657, 23.308], [6.3, 0.627, 23.305], [1.933, 4.745, 23.303], [7.029, 3.71, 23.306], [2.182, 9.551, 24.447], [7.277, 8.521, 24.444], [4.367, 7.491, 24.443], [2.91, 1.316, 24.447], [-0.001, 0.287, 24.446], [5.093, 10.58, 24.448], [3.639, 4.404, 24.44], [0.728, 3.374, 24.446], [5.82, 2.344, 24.446], [1.456, 6.462, 24.444], [6.55, 5.433, 24.44], [0.976, 8.178, 25.585], [6.07, 7.148, 25.583], [3.16, 6.119, 25.583], [1.703, 11.266, 25.587], [6.798, 10.237, 25.586], [3.887, 9.207, 25.586], [2.433, 3.035, 25.584], [7.525, 2.003, 25.586], [4.614, 0.975, 25.587], [0.248, 5.092, 25.584], [5.342, 4.064, 25.583], [2.731, 7.836, 27.858], [7.823, 6.809, 27.858], [4.914, 5.781, 27.858], [3.46, 10.926, 27.859], [0.548, 9.898, 27.858], [5.643, 8.866, 27.857], [4.186, 2.697, 27.859], [1.278, 1.668, 27.859], [6.372, 0.636, 27.859], [2.005, 4.753, 27.858], [7.096, 3.724, 27.859], [0.976, 8.174, 30.129], [6.07, 7.145, 30.13], [3.161, 6.115, 30.133], [1.703, 11.263, 30.129], [6.797, 10.233, 30.129], [3.887, 9.203, 30.129], [2.432, 3.031, 30.134], [7.527, 2.001, 30.132], [4.614, 0.971, 30.13], [0.25, 5.086, 30.133], [5.342, 4.059, 30.133], [2.183, 9.545, 31.267], [7.276, 8.517, 31.27], [4.367, 7.488, 31.272], [2.91, 1.31, 31.271], [-0.0, 0.281, 31.271], [5.094, 10.573, 31.27], [3.64, 4.399, 31.278], [0.731, 3.37, 31.277], [5.823, 2.339, 31.271], [1.458, 6.458, 31.272], [6.551, 5.429, 31.272], [2.663, 7.832, 32.408], [7.758, 6.802, 32.408], [4.849, 5.773, 32.414], [3.389, 10.911, 32.409], [0.48, 9.884, 32.408], [5.574, 8.858, 32.411], [4.12, 2.675, 32.411], [1.207, 1.648, 32.412], [6.301, 0.62, 32.409], [1.938, 4.744, 32.419], [7.029, 3.709, 32.412], [0.911, 8.173, 34.697], [6.024, 7.164, 34.681], [3.104, 6.163, 34.673], [1.642, 11.206, 34.694], [6.748, 10.222, 34.697], [3.821, 9.201, 34.7], [2.372, 2.99, 34.664], [7.443, 1.97, 34.678], [4.537, 0.916, 34.689], [0.156, 5.105, 34.671], [5.258, 4.037, 34.667]]}}, {"contact_face": "(0001)", "contact_strains_percent": [7.0, -1.7], "area_angstrom2": 68.0, "formula": "C24Al16Be35Te40Ti48", "electron_barrier_eV": 1.59, "hole_barrier_eV": 0.82, "interface_energy_J_per_m2": 0.04, "rough_electron_barriers_at_the_semiconductors_upper_and_lower_faces_from_the_field_in_its_middle_eV": [1.29, 1.88], "k_mesh": [6, 2, 1], "largest_force_eV_per_angstrom": 0.069, "relaxation_settled": true, "thickest_mixed_layer_angstrom": 0.0, "contact_atoms": 88, "contact_atoms_over_3.6_angstrom_from_the_semiconductors": 64, "structure_from_the_learned_potential": {"lattice_angstrom": [[0.0, 5.66, 0.0], [-12.007, 0.0, 0.0], [-4.131, 1.817, 45.192]], "species": ["Ti", "Ti", "Ti", "Ti", "Ti", "Ti", "Ti", "Ti", "C", "C", "C", "C", "C", "C", "C", "C", "Ti", "Ti", "Ti", "Ti", "Ti", "Ti", "Ti", "Ti", "Be", "Te", "Te", "Te", "Te", "Te", "Te", "Be", "Be", "Be", "Be", "Be", "Be", "Te", "Te", "Te", "Te", "Te", "Te", "Be", "Be", "Be", "Te", "Te", "Te", "Be", "Be", "Be", "Te", "Te", "Te", "Be", "Be", "Be", "Te", "Te", "Te", "Be", "Be", "Be", "Te", "Te", "Te", "Be", "Be", "Be", "Te", "Te", "Te", "Be", "Be", "Be", "Te", "Te", "Te", "Be", "Be", "Be", "Te", "Te", "Te", "Be", "Be", "Be", "Be", "Be", "Be", "Te", "Te", "Te", "Te", "Be", "Te", "Te", "Te", "Ti", "Ti", "Ti", "Ti", "Ti", "Ti", "Ti", "Ti", "C", "C", "C", "C", "C", "C", "C", "C", "Ti", "Ti", "Ti", "Ti", "Ti", "Ti", "Ti", "Ti", "Al", "Al", "Al", "Al", "Al", "Al", "Al", "Al", "Ti", "Ti", "Ti", "Ti", "Ti", "Ti", "Ti", "Ti", "C", "C", "C", "C", "C", "C", "C", "C", "Ti", "Ti", "Ti", "Ti", "Ti", "Ti", "Ti", "Ti", "Al", "Al", "Al", "Al", "Al", "Al", "Al", "Al"], "cartesian_positions_angstrom": [[-10.481, 4.875, -16.443], [-1.488, 4.874, -16.44], [-5.983, 1.982, -16.416], [-7.472, 4.856, -16.419], [-4.495, 4.855, -16.414], [-11.988, 2.033, -16.415], [-8.985, 2.021, -16.406], [-2.983, 2.018, -16.401], [-11.987, 3.912, -15.341], [-8.992, 3.918, -15.3], [-2.976, 3.915, -15.294], [-5.984, 3.915, -15.267], [-7.486, 1.049, -15.255], [-4.482, 1.047, -15.248], [-1.484, 1.108, -15.237], [-10.483, 1.112, -15.24], [-11.984, 5.779, -14.262], [-7.467, 2.937, -14.223], [-4.508, 2.938, -14.219], [-8.979, 5.755, -14.21], [-2.988, 5.752, -14.203], [-1.468, 3.014, -14.173], [-10.5, 3.018, -14.17], [-5.986, 5.812, -14.073], [-5.993, 2.688, -12.039], [0.005, 4.241, -12.043], [-7.861, 4.461, -11.996], [-4.133, 4.467, -11.994], [-10.009, 1.47, -10.143], [-1.99, 1.462, -10.136], [-6.0, 1.47, -9.934], [0.005, 5.749, -9.905], [-8.056, 5.786, -9.839], [-3.947, 5.784, -9.835], [-10.026, 2.782, -8.066], [-1.98, 2.781, -8.065], [-6.002, 2.891, -7.95], [0.0, 4.231, -8.008], [-8.026, 4.239, -7.988], [-3.977, 4.237, -7.986], [-2.001, 1.415, -6.004], [-10.006, 1.415, -6.004], [-6.004, 1.415, -6.004], [0.0, 0.0, -6.004], [-8.005, 0.0, -6.004], [-4.002, 0.0, -6.004], [0.0, 4.245, -4.002], [-8.005, 4.245, -4.002], [-4.002, 4.245, -4.002], [-10.006, 2.83, -4.002], [-6.004, 2.83, -4.002], [-2.001, 2.83, -4.002], [-10.006, 1.415, -2.001], [-6.004, 1.415, -2.001], [-2.001, 1.415, -2.001], [-8.005, 0.0, -2.001], [-4.002, 0.0, -2.001], [0.0, 0.0, -2.001], [-8.005, 4.245, 0.0], [-4.002, 4.245, 0.0], [0.0, 4.245, 0.0], [-6.004, 2.83, 0.0], [-2.001, 2.83, 0.0], [-10.006, 2.83, 0.0], [-6.004, 1.415, 2.001], [-2.001, 1.415, 2.001], [-10.006, 1.415, 2.001], [-4.002, 0.0, 2.001], [0.0, 0.0, 2.001], [-8.005, 0.0, 2.001], [-4.002, 4.245, 4.002], [0.0, 4.245, 4.002], [-8.005, 4.245, 4.002], [-2.001, 2.83, 4.002], [-10.006, 2.83, 4.002], [-6.004, 2.83, 4.002], [-2.001, 1.415, 6.004], [-10.006, 1.415, 6.004], [-6.004, 1.415, 6.004], [0.0, 0.0, 6.004], [-8.005, 0.0, 6.004], [-4.002, 0.0, 6.004], [-3.993, 4.214, 7.989], [-8.021, 4.205, 7.998], [-0.003, 4.248, 8.031], [-6.004, 2.805, 8.007], [-1.993, 2.802, 8.036], [-10.024, 2.838, 8.065], [-3.975, 0.352, 9.514], [-8.008, 0.289, 9.578], [-0.049, 0.33, 9.655], [-6.014, 1.437, 10.004], [-2.016, 1.55, 10.138], [-10.004, 1.459, 10.24], [-11.673, 4.856, 12.963], [-10.018, 1.088, 13.02], [-8.169, 5.066, 13.057], [-3.042, 5.116, 13.177], [-5.551, 2.634, 13.271], [-10.076, 3.813, 15.11], [-11.575, 0.998, 15.197], [-1.149, 3.952, 15.203], [-8.568, 1.018, 15.257], [-7.059, 3.854, 15.31], [-2.681, 1.009, 15.33], [-4.137, 3.864, 15.346], [-5.59, 1.0, 15.365], [-11.612, 2.917, 16.248], [-10.098, 0.058, 16.292], [-8.594, 2.908, 16.33], [-1.109, 0.091, 16.334], [-2.61, 2.928, 16.366], [-7.105, 0.067, 16.442], [-4.104, 0.079, 16.495], [-5.61, 2.893, 16.534], [-11.596, 4.773, 17.433], [-1.076, 1.983, 17.443], [-10.122, 1.975, 17.442], [-8.639, 4.774, 17.488], [-2.575, 4.786, 17.547], [-7.14, 1.958, 17.559], [-5.614, 4.785, 17.593], [-4.083, 1.978, 17.59], [-7.153, 3.822, 19.785], [-5.617, 0.992, 19.797], [-10.129, 3.816, 19.737], [-8.654, 0.986, 19.76], [-1.069, 3.81, 19.75], [-11.606, 1.002, 19.733], [-4.076, 3.825, 19.797], [-2.552, 1.004, 19.774], [-7.113, 1.955, 22.015], [-5.607, 4.788, 22.015], [-10.112, 1.958, 22.019], [-8.615, 4.788, 22.02], [-1.097, 1.959, 22.023], [-11.607, 4.791, 22.018], [-4.1, 1.957, 22.015], [-2.596, 4.791, 22.015], [-8.611, 2.898, 23.146], [-7.109, 0.069, 23.146], [-11.608, 2.902, 23.147], [-10.111, 0.07, 23.148], [-2.601, 2.901, 23.145], [-1.1, 0.072, 23.148], [-5.607, 2.897, 23.142], [-4.103, 0.071, 23.145], [-7.108, 3.84, 24.272], [-5.606, 1.011, 24.278], [-10.109, 3.841, 24.279], [-8.609, 1.01, 24.279], [-1.101, 3.844, 24.275], [-11.608, 1.012, 24.281], [-4.104, 3.843, 24.272], [-2.603, 1.013, 24.281], [-7.12, 1.999, 26.526], [-5.618, 4.8, 26.526], [-10.11, 1.981, 26.533], [-8.612, 4.8, 26.53], [-1.097, 2.002, 26.526], [-11.608, 4.802, 26.53], [-4.11, 2.014, 26.52], [-2.601, 4.802, 26.525]]}, "structure_relaxed_in_r2scan": {"lattice_angstrom": [[0.0, 5.66, 0.0], [-12.007, 0.0, 0.0], [-4.125, 1.805, 45.205]], "species": ["Ti", "Ti", "Ti", "Ti", "Ti", "Ti", "Ti", "Ti", "C", "C", "C", "C", "C", "C", "C", "C", "Ti", "Ti", "Ti", "Ti", "Ti", "Ti", "Ti", "Ti", "Be", "Te", "Te", "Te", "Te", "Te", "Te", "Be", "Be", "Be", "Be", "Be", "Be", "Te", "Te", "Te", "Te", "Te", "Te", "Be", "Be", "Be", "Te", "Te", "Te", "Be", "Be", "Be", "Te", "Te", "Te", "Be", "Be", "Be", "Te", "Te", "Te", "Be", "Be", "Be", "Te", "Te", "Te", "Be", "Be", "Be", "Te", "Te", "Te", "Be", "Be", "Be", "Te", "Te", "Te", "Be", "Be", "Be", "Te", "Te", "Te", "Be", "Be", "Be", "Be", "Be", "Be", "Te", "Te", "Te", "Te", "Be", "Te", "Te", "Te", "Ti", "Ti", "Ti", "Ti", "Ti", "Ti", "Ti", "Ti", "C", "C", "C", "C", "C", "C", "C", "C", "Ti", "Ti", "Ti", "Ti", "Ti", "Ti", "Ti", "Ti", "Al", "Al", "Al", "Al", "Al", "Al", "Al", "Al", "Ti", "Ti", "Ti", "Ti", "Ti", "Ti", "Ti", "Ti", "C", "C", "C", "C", "C", "C", "C", "C", "Ti", "Ti", "Ti", "Ti", "Ti", "Ti", "Ti", "Ti", "Al", "Al", "Al", "Al", "Al", "Al", "Al", "Al"], "cartesian_positions_angstrom": [[-10.478, 4.865, -16.426], [-1.494, 4.864, -16.424], [-5.984, 1.987, -16.426], [-7.471, 4.856, -16.401], [-4.498, 4.856, -16.399], [-11.988, 2.048, -16.423], [-8.982, 2.03, -16.411], [-2.99, 2.028, -16.408], [-11.988, 3.91, -15.326], [-8.991, 3.911, -15.287], [-2.979, 3.909, -15.281], [-5.985, 3.914, -15.266], [-7.491, 1.057, -15.261], [-4.479, 1.056, -15.257], [-1.492, 1.116, -15.233], [-10.477, 1.12, -15.234], [-11.988, 5.806, -14.275], [-7.443, 2.922, -14.226], [-4.531, 2.923, -14.222], [-8.971, 5.758, -14.221], [-2.998, 5.754, -14.216], [-1.47, 3.007, -14.185], [-10.498, 3.011, -14.182], [-5.986, 5.846, -14.088], [-5.994, 2.653, -12.042], [-0.0, 4.307, -12.071], [-7.859, 4.467, -12.014], [-4.143, 4.478, -12.012], [-10.014, 1.463, -10.117], [-1.989, 1.462, -10.115], [-6.001, 1.468, -9.934], [0.003, 5.75, -9.901], [-8.048, 5.78, -9.847], [-3.955, 5.781, -9.844], [-10.021, 2.79, -8.059], [-1.983, 2.79, -8.058], [-6.003, 2.886, -7.956], [0.002, 4.229, -8.003], [-8.022, 4.241, -7.986], [-3.983, 4.241, -7.985], [-2.001, 1.415, -6.004], [-10.006, 1.415, -6.004], [-6.004, 1.415, -6.004], [0.0, 0.0, -6.004], [-8.005, 0.0, -6.004], [-4.002, 0.0, -6.004], [0.0, 4.245, -4.002], [-8.005, 4.245, -4.002], [-4.002, 4.245, -4.002], [-10.006, 2.83, -4.002], [-6.004, 2.83, -4.002], [-2.001, 2.83, -4.002], [-10.006, 1.415, -2.001], [-6.004, 1.415, -2.001], [-2.001, 1.415, -2.001], [-8.005, 0.0, -2.001], [-4.002, 0.0, -2.001], [0.0, 0.0, -2.001], [-8.005, 4.245, 0.0], [-4.002, 4.245, 0.0], [0.0, 4.245, 0.0], [-6.004, 2.83, 0.0], [-2.001, 2.83, 0.0], [-10.006, 2.83, 0.0], [-6.004, 1.415, 2.001], [-2.001, 1.415, 2.001], [-10.006, 1.415, 2.001], [-4.002, 0.0, 2.001], [0.0, 0.0, 2.001], [-8.005, 0.0, 2.001], [-4.002, 4.245, 4.002], [0.0, 4.245, 4.002], [-8.005, 4.245, 4.002], [-2.001, 2.83, 4.002], [-10.006, 2.83, 4.002], [-6.004, 2.83, 4.002], [-2.001, 1.415, 6.004], [-10.006, 1.415, 6.004], [-6.004, 1.415, 6.004], [0.0, 0.0, 6.004], [-8.005, 0.0, 6.004], [-4.002, 0.0, 6.004], [-3.987, 4.21, 7.986], [-8.019, 4.205, 7.992], [0.001, 4.242, 8.021], [-6.001, 2.812, 8.002], [-1.987, 2.803, 8.033], [-10.018, 2.824, 8.064], [-3.968, 0.338, 9.536], [-8.015, 0.276, 9.596], [-0.032, 0.316, 9.663], [-6.013, 1.438, 9.986], [-2.006, 1.545, 10.12], [-10.004, 1.468, 10.203], [-11.664, 4.859, 12.98], [-9.998, 1.044, 13.09], [-8.114, 5.076, 13.06], [-3.109, 5.142, 13.19], [-5.572, 2.642, 13.298], [-10.091, 3.8, 15.128], [-11.556, 1.014, 15.2], [-1.142, 3.985, 15.221], [-8.572, 1.037, 15.268], [-7.069, 3.848, 15.321], [-2.699, 1.019, 15.334], [-4.137, 3.845, 15.358], [-5.597, 0.98, 15.369], [-11.619, 2.927, 16.238], [-10.097, 0.068, 16.288], [-8.6, 2.916, 16.334], [-1.109, 0.109, 16.32], [-2.605, 2.938, 16.359], [-7.115, 0.073, 16.436], [-4.099, 0.084, 16.493], [-5.613, 2.88, 16.52], [-11.598, 4.788, 17.431], [-1.068, 1.988, 17.444], [-10.134, 1.983, 17.452], [-8.644, 4.793, 17.488], [-2.568, 4.807, 17.541], [-7.14, 1.971, 17.562], [-5.617, 4.8, 17.592], [-4.085, 1.989, 17.592], [-7.136, 3.798, 19.784], [-5.62, 0.958, 19.795], [-10.13, 3.776, 19.735], [-8.644, 0.937, 19.756], [-1.072, 3.772, 19.746], [-11.612, 0.937, 19.727], [-4.089, 3.806, 19.793], [-2.562, 0.966, 19.769], [-7.111, 1.96, 22.024], [-5.608, 4.792, 22.027], [-10.112, 1.962, 22.018], [-8.613, 4.791, 22.024], [-1.102, 1.962, 22.024], [-11.61, 4.792, 22.019], [-4.104, 1.963, 22.025], [-2.602, 4.794, 22.024], [-8.612, 2.9, 23.148], [-7.11, 0.07, 23.151], [-11.609, 2.902, 23.146], [-10.112, 0.07, 23.147], [-2.603, 2.902, 23.149], [-1.102, 0.072, 23.148], [-5.608, 2.899, 23.15], [-4.105, 0.071, 23.152], [-7.11, 3.838, 24.277], [-5.608, 1.01, 24.279], [-10.111, 3.837, 24.277], [-8.611, 1.008, 24.274], [-1.102, 3.842, 24.275], [-11.61, 1.01, 24.272], [-4.106, 3.839, 24.278], [-2.603, 1.011, 24.278], [-7.119, 2.018, 26.537], [-5.618, 4.838, 26.535], [-10.11, 1.993, 26.536], [-8.612, 4.85, 26.537], [-1.095, 2.02, 26.535], [-11.607, 4.85, 26.536], [-4.107, 2.037, 26.535], [-2.597, 4.841, 26.534]]}}], "notes_on_the_results": {"notes": ["in cells 1 and 2 the two interfaces together are rich in the semiconductor's anions, as the search could choose among a face's endings and add atoms; a real contact with fewer to draw on could have another barrier", "the search could add or remove atoms at the chemical potentials given, as if from a reservoir, and the interface energy includes what that gained; had the two crystals been their only source, with pure elements left over, the same cells would give 1.39 J/m², or less if those elements reacted in turn"]}, "run_times": ["structure search with the learned potential PET-MAD, 3 runs (163 to 284 atoms): 874 to 1,181 s each on 16 vCPUs (AMD EPYC).", "r²SCAN relaxation in our DFT code (284 atoms): 860 s on 60 vCPUs (AMD EPYC).", "r²SCAN single point in our DFT code (284 atoms): 1,176 s on 60 vCPUs (AMD EPYC).", "r²SCAN relaxation in our DFT code (163 atoms): 154 s on 16 vCPUs (AMD EPYC).", "r²SCAN single point in our DFT code (163 atoms): 203 s on 16 vCPUs (AMD EPYC)."]}